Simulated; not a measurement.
{"formula": "NiTh(PO4)2", "space_group": "P-3m1", "property": "effective masses", "method": {"name": "r²SCAN+U without spin–orbit coupling or phonons, as the bare bands' conductivity masses, averaged over each edge's carriers at 300 K", "program": "The DFT code and BoltzTraP2 26.3.1"}, "notes": ["A carrier's mass is the harmonic mean over directions.", "The distance to the next band is the least at one k-point, among the states within 0.1 eV of the edge.", "The masses are averaged over magnetic domains.", "The moments are held in their order, which a real crystal may have lost at 300 K. Another order, even of nearly the same energy, can halve or double a heavy mass.", "Values are capped at 50 mₑ. A heavier mass is only rough, and the interpolation's noise can make it far too light.", "These masses can depend strongly on the U, and with the same U two codes differed by a quarter in one of our tests. Real carriers in such a crystal may hop as small polarons, which are left out.", "In reality an actinide's 5f bands are much changed by spin–orbit coupling and by correlation, which are left out, so the figures for any edge that is made of them are only a rough guide.", "The remaining notes are on the crystal's structure and ground state.", "In our tests on oxides of divalent Mn or Ni, the gap in r²SCAN with a U was mostly too narrow, by up to 1.8 eV.", "r²SCAN+U can choose the wrong magnetic order, or give one to a crystal that really has none."], "caution": "Some of these results are doubtful; see the notes after them.", "values": {"electron_mass_mₑ": 21, "electron_masses_by_direction_mₑ": {"in the ab plane": 14, "along c": "over 50"}, "electron_density_of_states_mass_mₑ": 20, "effective_density_of_conduction_states_at_300_K_per_cm3": 2.3e+21, "distance_to_the_next_conduction_band_of_its_spin_eV": 0.0, "hole_mass_mₑ": 2.5, "hole_masses_by_direction_mₑ": {"in the ab plane": 1.9, "along c": 6.0}, "hole_density_of_states_mass_mₑ": 3.8, "effective_density_of_valence_states_at_300_K_per_cm3": 1.9e+20, "distance_to_the_next_valence_band_of_its_spin_eV": 0.01}, "structure": {"cell": {"a": 5.102, "c": 6.673}, "sites": [["Ni", "1a", 0, 0, 0], ["Th", "1b", 0, 0, 0.5], ["P", "2d", "1/3", "2/3", 0.2765], ["O", "2d", "1/3", "2/3", 0.5076], ["O", "6i", 0.168, 0.832, 0.209]], "relaxed_in": "r²SCAN+U (U = 2.4 eV on Ni)", "starting_structure": "a calculated one from the Alexandria database"}, "ground_state": {"method": "r²SCAN+U", "program": "dft", "energy_above_hull_meV_per_atom": 38, "magnetic_order": "antiferromagnetic"}, "notes_on_the_results": {"notes": ["Electrons: 14.4 mₑ in the ab plane and 190 along c, with a harmonic mean of 20.9. Their density-of-states mass, with all bands and valleys, is 20.4 mₑ. At the edge's own wavevector, the next band of its spin lies 0.10 eV higher. Among the states within 0.1 eV of the edge, that vertical distance falls to zero.", "The magnetic cell is twice as large as the crystal's primitive cell. That folds the bands, so the next band can be the same one, brought from another wavevector."], "on_the_method": {"known_error": "We have no test on magnets or on bands as narrow as its electrons', whose masses depend strongly on the functional and the U, and whose real carriers often hop as small polarons."}}, "run_times": {"this_property": ["r²SCAN+U single point with band energies, 6 runs (24 atoms, 144 k-points, spin-polarised): from 32 s (bands at 1 k-point) to 4.3 min (bands at 320 k-points) on 16 vCPUs (Intel Xeon), summing to 11 min.", "BoltzTraP2, band interpolation and Boltzmann transport (24 atoms, 34 bands, 569 irreducible k-points): 22 s on 4 vCPUs (AMD EPYC).", "Together these used 3.0 vCPU-hours."]}}